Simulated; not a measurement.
{"formula": "C14H8N2O6U", "space_group": "P-1", "property": "spin–orbit splittings at the band edges", "method": {"name": "r²SCAN with spin–orbit coupling", "program": "dft", "known_error": "In our tests on 11 semiconductors with no atom heavier than tellurium, r²SCAN's split-off energies were typically 5% under the measured ones (in Carrier and Wei, arXiv:cond-mat/0403409), while its gaps are usually too narrow, and its spin splittings have had only one test against measurement (Sakano et al., arXiv:1205.3005)."}, "notes": ["The bands, and so the gap, were made self-consistent with spin–orbit coupling, with no atom moved.", "The crystal has an inversion, which with time reversal keeps every level twofold, so no band's spins are split.", "Coordinates of k are in the reciprocal axes of the conventional cell.", "The remaining notes are on the crystal's structure and ground state.", "The gap in r²SCAN+rVV10 is typically 20 to 30% too narrow, by our tests.", "With spin–orbit coupling a gap in r²SCAN+rVV10 is usually too narrow, so it needn't be nearer the real one than the gap without."], "values": {"r²SCAN_gap_without_the_coupling_eV": 1.37, "r²SCAN_gap_with_the_coupling_eV": 1.24, "valence_top_at": "near k = (0.3, 0.24, 0.25)", "conduction_bottom_at": "zone-boundary point k = (0, 0.5, −0.5)", "valence_spin_splitting_meV": 0, "valence_spin_splitting_coefficient_α_eV_Å": 0, "conduction_spin_splitting_meV": 0, "conduction_spin_splitting_coefficient_α_eV_Å": 0}, "structure": {"cell": {"a": 5.005, "b": 5.54, "c": 12.933, "alpha": 96.21, "beta": 92.63, "gamma": 109.87}, "sites": [["N", "2i", 0.4147, 0.061, 0.4974], ["H", "2i", 0.1331, 0.3634, 0.5091], ["H", "2i", 0.1017, 0.658, 0.667], ["H", "2i", 0.3228, 0.9122, 0.3089], ["H", "2i", 0.3534, 0.623, 0.153], ["U", "1a", 0, 0, 0], ["C", "2i", 0.2265, 0.5328, 0.671], ["C", "2i", 0.2431, 0.3708, 0.5842], ["C", "2i", 0.3618, 0.7075, 0.8594], ["C", "2i", 0.3751, 0.5363, 0.7655], ["C", "2i", 0.408, 0.2128, 0.5911], ["C", "2i", 0.4469, 0.7867, 0.3135], ["C", "2i", 0.4635, 0.6247, 0.2271], ["O", "2i", 0.0208, 0.764, 0.0796], ["O", "2i", 0.1716, 0.8099, 0.8603], ["O", "2i", 0.4555, 0.2528, 0.0632]], "relaxed_in": "r²SCAN+rVV10", "starting_structure": "a measured one from the Crystallography Open Database"}, "ground_state": {"method": "r²SCAN+rVV10", "program": "dft", "energy_above_hull_meV_per_atom": 260, "magnetic_order": "none"}, "notes_on_the_results": {"notes": ["Without the coupling, neither edge is a threefold level that lies clear of the other bands, so no split-off energy is given.", "The remaining notes are on the crystal's structure and ground state.", "Its volume ends 6% smaller than in the measured structure from which it began. The calculation leaves out thermal and zero-point expansion."]}, "run_times": {"this_property": ["r²SCAN single point, 2 runs (31 atoms): 10 s (32 k-points) and 16 s (140 k-points) on 16 vCPUs (AMD EPYC).", "r²SCAN single point with band energies, 3 runs (31 atoms, 32 k-points): from 11 s (bands at 15 k-points) to 17 s (bands at 135 k-points) on 16 vCPUs (AMD EPYC), summing to 43 s.", "r²SCAN+SOC single point with band energies (31 atoms, 32 k-points, with a search for the band edges over many further k-points): 10 min on 16 vCPUs (AMD EPYC).", "Together these used 3.1 vCPU-hours."]}}